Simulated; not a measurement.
{"formula": "RbInSiO4", "space_group": "P31c", "property": "band gap", "method": {"name": "HSE06, without phonons or spin–orbit coupling, but for the values that name the coupling", "program": "dft", "known_error": "In our tests on crystals other than halides to which it gave 4 to 6 eV, HSE06 missed 14 measured band gaps by 0.4 eV on average, nearly always too narrow, and 28 edges of absorption by as much, either way."}, "structure": {"cell": {"a": 5.456, "c": 9.342}, "sites": [["Rb", "2a", 0, 0, 0], ["In", "2b", "1/3", "2/3", 0.2041], ["Si", "2b", "1/3", "2/3", 0.8139], ["O", "2b", "1/3", "2/3", 0.9871], ["O", "6c", 0.0504, 0.384, 0.7566]], "relaxed_in": "r²SCAN", "starting_structure": "a calculated one, made by putting other elements into a structure from the Materials Project or the Crystallography Open Database and relaxing it with the learned potential PET-OMat"}, "values": {"band_gap_eV": 4.66, "gap_type": "direct", "valence_top_at": "Γ", "conduction_bottom_at": "Γ", "least_direct_gap_eV": 4.66, "band_gap_with_spin_orbit_eV": 4.66}, "ground_state": {"method": "r²SCAN", "program": "dft", "energy_above_hull_meV_per_atom": 51, "band_gap_eV": 3.5, "magnetic_order": "none"}, "notes_on_the_results": {"notes": ["Spin–orbit coupling doesn't change the gap in r²SCAN on this structure, and so is taken not to change HSE06's."]}, "run_times": {"this_property": ["HSE06 single point (14 atoms, 32 k-points): 8 s on 16 vCPUs (AMD EPYC).", "r²SCAN+SOC single point with band energies (14 atoms, 48 k-points, with a search for the band edges over many further k-points): 13 s on 16 vCPUs (AMD EPYC).", "Together these used 5.6 vCPU-minutes.", "Of these, the runs added for a study of the band edges with spin–orbit coupling (methods run: r²SCAN+SOC) used 3.5 vCPU-minutes.", "A calculation may also rest on runs that weren't added for it."]}}